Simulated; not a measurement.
{"formula": "Sr3YCo2O8", "space_group": "Pm", "property": "Bader charges", "method": {"name": "r²SCAN+U (U = 2.3 eV on Co), with Bader's analysis of the density", "program": "our DFT code", "known_error": "In our tests on over 100 crystals, our DFT code's and VASP's mean charges of an element differed by 0.01 e in the median, and by about 0.3 e at most, in perchlorates, where our DFT code's match a calculation with all the electrons."}, "notes": ["Sites are numbered by element in the order of the structure's list, and are given only where an element's atoms differ by 0.05 e or more.", "A Bader charge is not an oxidation state: in a salt it's usually smaller, and in an alloy it also counts how the atoms share the space.", "Our own script averages the atoms' charges, and gives any maximum of the density on a bond between two like atoms of a non-metal or metalloid to those atoms.", "Electrons between the atoms, as in an electride, count as an atom's unless the density has a maximum there.", "The remaining notes are on the crystal's structure and ground state.", "r²SCAN+U can choose the wrong magnetic order, or give one to a crystal that really has none.", "With a U, an order of the d orbitals can distort a crystal far more than it really does."], "caution": "The crystal's structure or ground state is in some doubt; see the notes after the results.", "structure": {"cell": {"a": 5.386, "b": 5.372, "c": 6.627, "beta": 113.9}, "sites": [["Sr", "1a", 0, 0, 0], ["Sr", "1a", 0.2822, 0, 0.5716], ["Sr", "1b", 0.4915, 0.5, 0.9934], ["Y", "1b", 0.7935, 0.5, 0.5502], ["Co", "1a", 0.6388, 0, 0.2837], ["Co", "1b", 0.1378, 0.5, 0.2799], ["O", "1a", 0.4758, 0, 0.9717], ["O", "1a", 0.8072, 0, 0.601], ["O", "1b", 0.2627, 0.5, 0.5971], ["O", "1b", 0.9675, 0.5, 0.9298], ["O", "2c", 0.4087, 0.2607, 0.3044], ["O", "2c", 0.8847, 0.2572, 0.2849]], "relaxed_in": "r²SCAN+U (U = 2.3 eV on Co)", "starting_structure": "a calculated one from the Materials Project"}, "values": {"mean_charges_e": {"Sr": 1.59, "Y": 2.22, "Co": 1.59, "O": -1.27}, "charges_of_unlike_sites_e": {"O1": -1.3, "O2": -1.32, "O3": -1.27, "O4": -1.39, "O5": -1.22, "O6": -1.22}, "mean_basin_volumes_Å3": {"Sr": 15.5, "Y": 13.1, "Co": 7.0, "O": 12.7}}, "ground_state": {"method": "r²SCAN+U", "program": "our DFT code", "energy_above_hull_meV_per_atom": 39, "magnetic_order": "ferromagnetic", "kind_of_order_is_decided_in_this_method": false}, "notes_on_the_results": {"notes": ["The remaining notes are on the crystal's structure and ground state.", "The crystal's relaxation began in space group Amm2 with 14 atoms in the primitive cell, and didn't keep that symmetry.", "Another structure of this formula, one from the Materials Project in space group P1, lies 8 meV per atom below the crystal.", "The magnetic order is undecided, since the lowest states are too close to rank with confidence.", "The crystal comes out as a metal with its U, which suits insulators: a U favours moments, and an order of charges or orbitals that would open a gap can be missed."]}, "run_times": {"this_property": ["Our DFT code, r²SCAN+U single point with Bader charges (14 atoms, 480 k-points, spin-polarised): 1.8 min on 16 vCPUs (AMD EPYC)."]}}